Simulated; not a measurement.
{"material": "amorphous Al₀.₉Hf₀.₁O₁.₁₃N₀.₂₈ on GaN", "family": "amorphous insulators on GaN and silicon carbide", "design": {"channel": "GaN", "host": "Al", "guest": "Hf", "share": 0.1, "nitrogen": 0.2}, "what": "one periodic stack of amorphous Al₀.₉Hf₀.₁O₁.₁₃N₀.₂₈ and GaN(0001), with two interfaces", "formula": "Al49Ga120Hf5H18N137O67", "method": "Quenched from the melt with the learned potential PET-MAD, and partly relaxed in r²SCAN with the channel's inner planes held. The barriers use this stack's line-up, HSE06 edges for the channel, and dielectric-dependent PBE0 edges for the vibrating glass. The channel is two mirrored halves, whose backs are capped with hydrogen and face each other across a gap.", "check_against_measurements": {"summary": "Barriers for holes were compared with 18 photoemission values from three groups, mostly of simple oxides on GaN. A change of insulator within one group's values was 0.63 eV off, against 1.03 eV for predicting no change, but among the metal oxides alone it was hardly better than predicting no change. Barriers for electrons failed the same check (1.6 eV off, no better than no change), and oxynitrides, the interface's own dipole and the other properties are unchecked.", "properties": {"barrier for holes": {"bar": "missed, with an error in a change of 0.63 eV, where 0.5 was allowed and predicting no change gives 1.03", "least_change_taken_as_resolved": "0.65 eV"}}, "failed": {"barrier for electrons": "an error in a change of 1.63 eV, against a bar of 0.50 and 1.60 for predicting no change"}}, "known_limit": "Against 12 measured cases on GaN and SiC, ten of this method's conduction edges were within about 0.8 eV, as often high as low. MgO's was about 3 eV too low, and that of an oxide of Al and Ti 1.5 eV too high. So a change in the barrier for electrons between insulators was no better than predicting none.", "caveats": ["By our own rule, a cell is partly crystallised if its cations' strongest Bragg peak is over half a perfect crystal's. Glassy ones have 0.15 to 0.4 of it, and some lie between.", "The hybrid's gaps of these glasses can miss those of real films by about 2 eV either way. Silica's is 9.9 eV against a measured 8.9 (Afanas'ev and Stesmans, 2000), and MgO's barriers on GaN are 2.3 eV for holes and 0.1 for electrons, against a measured 1.2 and 2.8 (Supardan and colleagues, 2019)."], "against_photoemission": "This very pair wasn't compared. In the check's Al₂O₃ on GaN, the insulator's conduction edge over the channel's valence edge is 0.13 eV above the median of 3 series of measurements (whose values span 0.8 eV), and the barrier for holes is within 0.1 eV of the median of 2 series of measurements (whose values span 0.8 eV). Nitrogen moves the valence edge, and this design may miss by another amount.", "quench_ps": 13.8, "partly_crystallised": false, "strongest_bragg_peak_of_the_cations": 0.222, "barriers_ev": {"electrons": 2.134, "holes": 0.42}, "r2scan_gap_at_one_k_point_ev": 1.364, "largest_force_left_ev_angstrom": 0.056, "structure_from_learned_potential": {"lattice_angstrom": [[9.567, 5.524, 0.0], [-9.567, 5.524, 0.0], [0.0, 0.0, 45.989]], "sites_fractional": [["Ga", 0.0075, 0.5058, 0.6089], ["Ga", 0.1714, 0.8337, 0.6078], ["Ga", 0.0078, 0.0027, 0.6123], ["Ga", 0.172, 0.3401, 0.6097], ["Ga", 0.3395, 0.6711, 0.6122], ["Ga", 0.3385, 0.1696, 0.6069], ["Ga", 0.5025, 0.4992, 0.6094], ["Ga", 0.6681, 0.8321, 0.607], ["Ga", 0.5077, 0.0008, 0.609], ["Ga", 0.6723, 0.3279, 0.6102], ["Ga", 0.8335, 0.6708, 0.6101], ["Ga", 0.8424, 0.167, 0.6119], ["N", 0.1739, 0.6698, 0.5954], ["N", 0.3392, 0.0014, 0.5957], ["N", 0.1699, 0.1708, 0.5965], ["N", 0.3378, 0.5046, 0.5961], ["N", 0.5007, 0.8328, 0.5949], ["N", 0.5078, 0.3343, 0.5956], ["N", 0.668, 0.6642, 0.5945], ["N", 0.8407, 0.0005, 0.597], ["N", 0.6761, 0.1663, 0.5957], ["N", 0.8359, 0.5023, 0.5979], ["N", 0.0037, 0.8351, 0.5965], ["N", 0.0034, 0.3356, 0.5961], ["Ga", 0.1683, 0.6668, 0.5533], ["Ga", 0.3345, 0.9998, 0.5531], ["Ga", 0.1661, 0.1671, 0.5536], ["Ga", 0.3339, 0.5011, 0.5538], ["Ga", 0.499, 0.8324, 0.5532], ["Ga", 0.5016, 0.3341, 0.5532], ["Ga", 0.6667, 0.666, 0.5529], ["Ga", 0.8348, 0.0009, 0.5541], ["Ga", 0.6682, 0.1665, 0.5536], ["Ga", 0.8333, 0.5004, 0.5541], ["Ga", 0.0, 0.8339, 0.5537], ["Ga", 1.0, 0.333, 0.5537], ["N", 0.0, 0.5, 0.5397], ["N", 0.1667, 0.8333, 0.5397], ["N", 0.0, 0.0, 0.5397], ["N", 0.1667, 0.3333, 0.5397], ["N", 0.3333, 0.6667, 0.5397], ["N", 0.3333, 0.1667, 0.5397], ["N", 0.5, 0.5, 0.5397], ["N", 0.6667, 0.8333, 0.5397], ["N", 0.5, 0.0, 0.5397], ["N", 0.6667, 0.3333, 0.5397], ["N", 0.8333, 0.6667, 0.5397], ["N", 0.8333, 0.1667, 0.5397], ["Ga", 0.0, 0.5, 0.4971], ["Ga", 0.1667, 0.8333, 0.4971], ["Ga", 0.0, 0.0, 0.4971], ["Ga", 0.1667, 0.3333, 0.4971], ["Ga", 0.3333, 0.6667, 0.4971], ["Ga", 0.3333, 0.1667, 0.4971], ["Ga", 0.5, 0.5, 0.4971], ["Ga", 0.6667, 0.8333, 0.4971], ["Ga", 0.5, 0.0, 0.4971], ["Ga", 0.6667, 0.3333, 0.4971], ["Ga", 0.8333, 0.6667, 0.4971], ["Ga", 0.8333, 0.1667, 0.4971], ["N", 0.1667, 0.6667, 0.4832], ["N", 0.3333, 1.0, 0.4832], ["N", 0.1667, 0.1667, 0.4832], ["N", 0.3333, 0.5, 0.4832], ["N", 0.5, 0.8333, 0.4832], ["N", 0.5, 0.3333, 0.4832], ["N", 0.6667, 0.6667, 0.4832], ["N", 0.8333, 1.0, 0.4832], ["N", 0.6667, 0.1667, 0.4832], ["N", 0.8333, 0.5, 0.4832], ["N", 0.0, 0.8333, 0.4832], ["N", 1.0, 0.3333, 0.4832], ["Ga", 0.1667, 0.6667, 0.4407], ["Ga", 0.3333, 1.0, 0.4407], ["Ga", 0.1667, 0.1667, 0.4407], ["Ga", 0.3333, 0.5, 0.4407], ["Ga", 0.5, 0.8333, 0.4407], ["Ga", 0.5, 0.3333, 0.4407], ["Ga", 0.6667, 0.6667, 0.4407], ["Ga", 0.8333, 1.0, 0.4407], ["Ga", 0.6667, 0.1667, 0.4407], ["Ga", 0.8333, 0.5, 0.4407], ["Ga", 0.0, 0.8333, 0.4407], ["Ga", 1.0, 0.3333, 0.4407], ["N", 0.0, 0.5, 0.4268], ["N", 0.1667, 0.8333, 0.4268], ["N", 0.0, 0.0, 0.4268], ["N", 0.1667, 0.3333, 0.4268], ["N", 0.3333, 0.6667, 0.4268], ["N", 0.3333, 0.1667, 0.4268], ["N", 0.5, 0.5, 0.4268], ["N", 0.6667, 0.8333, 0.4268], ["N", 0.5, 0.0, 0.4268], ["N", 0.6667, 0.3333, 0.4268], ["N", 0.8333, 0.6667, 0.4268], ["N", 0.8333, 0.1667, 0.4268], ["Ga", 0.0, 0.5, 0.3842], ["Ga", 0.1667, 0.8333, 0.3842], ["Ga", 0.0, 0.0, 0.3842], ["Ga", 0.1667, 0.3333, 0.3842], ["Ga", 0.3333, 0.6667, 0.3842], ["Ga", 0.3333, 0.1667, 0.3842], ["Ga", 0.5, 0.5, 0.3842], ["Ga", 0.6667, 0.8333, 0.3842], ["Ga", 0.5, 0.0, 0.3842], ["Ga", 0.6667, 0.3333, 0.3842], ["Ga", 0.8333, 0.6667, 0.3842], ["Ga", 0.8333, 0.1667, 0.3842], ["N", 0.1667, 0.6667, 0.3703], ["N", 0.3333, 1.0, 0.3703], ["N", 0.1667, 0.1667, 0.3703], ["N", 0.3333, 0.5, 0.3703], ["N", 0.5, 0.8333, 0.3703], ["N", 0.5, 0.3333, 0.3703], ["N", 0.6667, 0.6667, 0.3703], ["N", 0.8333, 1.0, 0.3703], ["N", 0.6667, 0.1667, 0.3703], ["N", 0.8333, 0.5, 0.3703], ["N", 0.0, 0.8333, 0.3703], ["N", 1.0, 0.3333, 0.3703], ["H", 0.3333, 1.0, 0.3481], ["H", 0.1667, 0.1667, 0.3481], ["H", 0.3333, 0.5, 0.3481], ["H", 0.5, 0.8333, 0.3481], ["H", 0.6667, 0.6667, 0.3481], ["H", 0.6667, 0.1667, 0.3481], ["H", 0.8333, 0.5, 0.3481], ["H", 0.0, 0.8333, 0.3481], ["H", 1.0, 0.3333, 0.3481], ["Ga", 0.9959, 0.5025, 0.0018], ["Ga", 0.1655, 0.8372, 1.0], ["Ga", 0.0003, 0.0025, 0.0018], ["Ga", 0.1689, 0.3391, 0.9989], ["Ga", 0.329, 0.6676, 0.0001], ["Ga", 0.3331, 0.1726, 0.0005], ["Ga", 0.5009, 0.5096, 0.9972], ["Ga", 0.6648, 0.8374, 0.0004], ["Ga", 0.4992, 0.0051, 0.0014], ["Ga", 0.6634, 0.3384, 0.0017], ["Ga", 0.8322, 0.6693, 0.999], ["Ga", 0.8312, 0.1693, 0.9993], ["N", 0.1651, 0.67, 0.0142], ["N", 0.3315, 0.0035, 0.0145], ["N", 0.1654, 0.1724, 0.0142], ["N", 0.3331, 0.5041, 0.0135], ["N", 0.4963, 0.8349, 0.0135], ["N", 0.4978, 0.3411, 0.0142], ["N", 0.6666, 0.6714, 0.0134], ["N", 0.8326, 0.0028, 0.0139], ["N", 0.6659, 0.1717, 0.0143], ["N", 0.8307, 0.5036, 0.0149], ["N", 0.9984, 0.8344, 0.0144], ["N", 0.0002, 0.3356, 0.0127], ["Ga", 0.167, 0.6675, 0.0566], ["Ga", 0.3328, 0.0004, 0.0567], ["Ga", 0.167, 0.1679, 0.0566], ["Ga", 0.3338, 0.5001, 0.0561], ["Ga", 0.4994, 0.8331, 0.0565], ["Ga", 0.4996, 0.3347, 0.0564], ["Ga", 0.6665, 0.6664, 0.0559], ["Ga", 0.8331, 0.0002, 0.0565], ["Ga", 0.6668, 0.1675, 0.0567], ["Ga", 0.8329, 0.5009, 0.0569], ["Ga", 0.9996, 0.8327, 0.0566], ["Ga", 0.0004, 0.3332, 0.056], ["N", 0.0, 0.5, 0.0704], ["N", 0.1667, 0.8333, 0.0704], ["N", 0.0, 0.0, 0.0704], ["N", 0.1667, 0.3333, 0.0704], ["N", 0.3333, 0.6667, 0.0704], ["N", 0.3333, 0.1667, 0.0704], ["N", 0.5, 0.5, 0.0704], ["N", 0.6667, 0.8333, 0.0704], ["N", 0.5, 0.0, 0.0704], ["N", 0.6667, 0.3333, 0.0704], ["N", 0.8333, 0.6667, 0.0704], ["N", 0.8333, 0.1667, 0.0704], ["Ga", 0.0, 0.5, 0.1129], ["Ga", 0.1667, 0.8333, 0.1129], ["Ga", 0.0, 0.0, 0.1129], ["Ga", 0.1667, 0.3333, 0.1129], ["Ga", 0.3333, 0.6667, 0.1129], ["Ga", 0.3333, 0.1667, 0.1129], ["Ga", 0.5, 0.5, 0.1129], ["Ga", 0.6667, 0.8333, 0.1129], ["Ga", 0.5, 0.0, 0.1129], ["Ga", 0.6667, 0.3333, 0.1129], ["Ga", 0.8333, 0.6667, 0.1129], ["Ga", 0.8333, 0.1667, 0.1129], ["N", 0.1667, 0.6667, 0.1269], ["N", 0.3333, 1.0, 0.1269], ["N", 0.1667, 0.1667, 0.1269], ["N", 0.3333, 0.5, 0.1269], ["N", 0.5, 0.8333, 0.1269], ["N", 0.5, 0.3333, 0.1269], ["N", 0.6667, 0.6667, 0.1269], ["N", 0.8333, 1.0, 0.1269], ["N", 0.6667, 0.1667, 0.1269], ["N", 0.8333, 0.5, 0.1269], ["N", 0.0, 0.8333, 0.1269], ["N", 1.0, 0.3333, 0.1269], ["Ga", 0.1667, 0.6667, 0.1694], ["Ga", 0.3333, 1.0, 0.1694], ["Ga", 0.1667, 0.1667, 0.1694], ["Ga", 0.3333, 0.5, 0.1694], ["Ga", 0.5, 0.8333, 0.1694], ["Ga", 0.5, 0.3333, 0.1694], ["Ga", 0.6667, 0.6667, 0.1694], ["Ga", 0.8333, 1.0, 0.1694], ["Ga", 0.6667, 0.1667, 0.1694], ["Ga", 0.8333, 0.5, 0.1694], ["Ga", 0.0, 0.8333, 0.1694], ["Ga", 1.0, 0.3333, 0.1694], ["N", 0.0, 0.5, 0.1833], ["N", 0.1667, 0.8333, 0.1833], ["N", 0.0, 0.0, 0.1833], ["N", 0.1667, 0.3333, 0.1833], ["N", 0.3333, 0.6667, 0.1833], ["N", 0.3333, 0.1667, 0.1833], ["N", 0.5, 0.5, 0.1833], ["N", 0.6667, 0.8333, 0.1833], ["N", 0.5, 0.0, 0.1833], ["N", 0.6667, 0.3333, 0.1833], ["N", 0.8333, 0.6667, 0.1833], ["N", 0.8333, 0.1667, 0.1833], ["Ga", 0.0, 0.5, 0.2259], ["Ga", 0.1667, 0.8333, 0.2259], ["Ga", 0.0, 0.0, 0.2259], ["Ga", 0.1667, 0.3333, 0.2259], ["Ga", 0.3333, 0.6667, 0.2259], ["Ga", 0.3333, 0.1667, 0.2259], ["Ga", 0.5, 0.5, 0.2259], ["Ga", 0.6667, 0.8333, 0.2259], ["Ga", 0.5, 0.0, 0.2259], ["Ga", 0.6667, 0.3333, 0.2259], ["Ga", 0.8333, 0.6667, 0.2259], ["Ga", 0.8333, 0.1667, 0.2259], ["N", 0.1667, 0.6667, 0.2398], ["N", 0.3333, 1.0, 0.2398], ["N", 0.1667, 0.1667, 0.2398], ["N", 0.3333, 0.5, 0.2398], ["N", 0.5, 0.8333, 0.2398], ["N", 0.5, 0.3333, 0.2398], ["N", 0.6667, 0.6667, 0.2398], ["N", 0.8333, 1.0, 0.2398], ["N", 0.6667, 0.1667, 0.2398], ["N", 0.8333, 0.5, 0.2398], ["N", 0.0, 0.8333, 0.2398], ["N", 1.0, 0.3333, 0.2398], ["H", 0.3333, 1.0, 0.262], ["H", 0.1667, 0.1667, 0.262], ["H", 0.3333, 0.5, 0.262], ["H", 0.5, 0.8333, 0.262], ["H", 0.6667, 0.6667, 0.262], ["H", 0.6667, 0.1667, 0.262], ["H", 0.8333, 0.5, 0.262], ["H", 0.0, 0.8333, 0.262], ["H", 1.0, 0.3333, 0.262], ["Hf", 0.7936, 0.5005, 0.8345], ["O", 0.9864, 0.5253, 0.9619], ["O", 0.6486, 0.0296, 0.7978], ["Al", 0.318, 0.1708, 0.8941], ["O", 0.1552, 0.6995, 0.7041], ["N", 0.0353, 0.2195, 0.704], ["O", 0.3405, 0.5582, 0.9026], ["Al", 0.9146, 0.842, 0.6727], ["O", 0.8458, 0.8484, 0.8506], ["Al", 0.5037, 0.4544, 0.7143], ["O", 0.7564, 0.9378, 0.9071], ["Al", 0.4983, 0.3493, 0.9469], ["Al", 0.8281, 0.5002, 0.9444], ["O", 0.4054, 0.3873, 0.8055], ["O", 0.2088, 0.3749, 0.7583], ["N", 0.8639, 0.1822, 0.6538], ["Al", 0.493, 0.5573, 0.8229], ["O", 0.8011, 0.1484, 0.9606], ["O", 0.1896, 0.1267, 0.7929], ["Al", 0.4988, 0.0131, 0.8172], ["N", 0.5057, 0.2951, 0.7018], ["Al", 0.1997, 0.3027, 0.7237], ["Al", 0.3413, 0.5037, 0.6662], ["O", 0.7475, 0.7428, 0.7407], ["O", 0.6373, 0.7986, 0.6458], ["O", 0.0131, 0.6934, 0.7473], ["Al", 0.6398, 0.0562, 0.7311], ["N", 0.4918, 0.4804, 0.6508], ["Al", 0.3729, 0.1241, 0.7255], ["Al", 0.0387, 0.1189, 0.8092], ["O", 0.9948, 0.4189, 0.7512], ["O", 0.9211, 0.4979, 0.7998], ["Hf", 0.311, 0.1976, 0.8327], ["N", 0.3385, 0.1751, 0.9591], ["O", 0.9957, 0.4295, 0.6989], ["O", 0.5874, 0.8078, 0.8638], ["Al", 0.9799, 0.6753, 0.7866], ["Al", 0.7964, 0.8038, 0.8128], ["Al", 0.2673, 0.4445, 0.8703], ["Al", 0.9439, 0.0882, 0.6766], ["Al", 0.3377, 0.0086, 0.9473], ["O", 0.6321, 0.6192, 0.8992], ["O", 0.2569, 0.9656, 0.7488], ["N", 0.633, 0.5664, 0.8452], ["Hf", 0.9635, 0.0123, 0.883], ["Al", 0.0389, 0.4302, 0.7888], ["O", 0.3216, 0.0719, 0.8616], ["Al", 0.6861, 0.7219, 0.8665], ["Al", 0.2079, 0.0082, 0.6627], ["O", 0.6164, 0.9729, 0.6958], ["Al", 0.6354, 0.6517, 0.6658], ["N", 0.2781, 0.754, 0.8621], ["N", 0.1414, 0.1354, 0.9064], ["O", 0.3961, 0.086, 0.8057], ["N", 0.3407, 0.6772, 0.6553], ["Hf", 0.7206, 0.7399, 0.9332], ["Al", 0.3345, 0.5116, 0.9417], ["Al", 0.662, 0.312, 0.7189], ["Al", 0.3456, 0.3517, 0.7696], ["O", 0.1083, 0.6378, 0.9106], ["O", 0.1888, 0.5727, 0.8003], ["O", 0.3057, 0.2308, 0.7393], ["O", 0.25, 0.9997, 0.6984], ["Al", 0.728, 0.3044, 0.885], ["N", 0.845, 0.6795, 0.9569], ["Al", 0.8232, 0.6526, 0.7215], ["N", 0.4985, 0.5183, 0.9552], ["Al", 0.5558, 0.8452, 0.7848], ["O", 0.6221, 0.3454, 0.8622], ["O", 0.8099, 0.7, 0.6498], ["O", 0.9232, 0.8451, 0.9121], ["Al", 0.1775, 0.6836, 0.6661], ["O", 0.1757, 0.3744, 0.6504], ["Al", 0.4157, 0.7279, 0.8818], ["O", 0.7988, 0.4389, 0.9098], ["O", 0.6536, 0.8429, 0.9595], ["Al", 0.5017, 0.3127, 0.6626], ["Al", 0.0959, 0.6141, 0.8742], ["Al", 0.2938, 0.6885, 0.8256], ["O", 0.1947, 0.3376, 0.957], ["O", 0.642, 0.2825, 0.6504], ["O", 0.4893, 0.0061, 0.9605], ["O", 0.3464, 0.164, 0.6477], ["O", 0.5448, 0.711, 0.6934], ["O", 0.8578, 0.1066, 0.8635], ["Al", 0.1405, 0.84, 0.7218], ["Al", 0.667, 0.9963, 0.8755], ["O", 0.4784, 0.32, 0.9095], ["Al", 0.6628, 0.6331, 0.7715], ["O", 0.5215, 0.4833, 0.753], ["O", 0.1796, 0.8381, 0.6492], ["O", 0.1132, 0.8304, 0.8004], ["O", 0.2859, 0.6296, 0.9592], ["Al", 0.823, 0.1101, 0.787], ["O", 0.097, 0.1126, 0.8444], ["N", 0.3509, 0.339, 0.8654], ["O", 0.5366, 0.0216, 0.8541], ["O", 0.7467, 0.2246, 0.7045], ["O", 0.8249, 0.916, 0.6923], ["O", 0.8252, 0.3326, 0.8516], ["O", 0.6717, 0.5786, 0.6976], ["O", 0.9716, 0.785, 0.702], ["O", 0.4813, 0.8839, 0.9033], ["O", 0.4122, 0.8346, 0.8042], ["Al", 0.1482, 0.6616, 0.946], ["O", 0.541, 0.9928, 0.6483], ["O", 0.6625, 0.3743, 0.9617], ["O", 0.3436, 0.0265, 0.91], ["N", 0.0375, 0.0059, 0.6543], ["O", 0.8104, 0.1398, 0.7495], ["O", 0.032, 0.0053, 0.9616], ["O", 0.0982, 0.425, 0.8647], ["O", 0.3399, 0.4363, 0.7017], ["Al", 0.6745, 0.8295, 0.7179], ["Al", 0.947, 0.2793, 0.8472], ["Al", 0.9284, 0.2791, 0.7244], ["Al", 0.0066, 0.548, 0.7261], ["Al", 0.6841, 0.1381, 0.6685], ["Al", 0.012, 0.8443, 0.9446], ["O", 0.8058, 0.4829, 0.7263], ["N", 0.598, 0.7155, 0.7978], ["Al", 0.0174, 0.3611, 0.6667], ["Al", 0.3776, 0.9495, 0.8782], ["O", 0.6887, 0.141, 0.9008], ["N", 0.1721, 0.8392, 0.9575], ["Hf", 0.6542, 0.0139, 0.936], ["Al", 0.2337, 0.986, 0.7858], ["O", 0.5954, 0.8835, 0.747], ["O", 0.0406, 0.5247, 0.6487], ["O", 0.3679, 0.5835, 0.8433], ["O", 0.9558, 0.6166, 0.8566], ["N", 0.8092, 0.6573, 0.7957], ["Al", 0.5436, 0.4383, 0.8776], ["N", 0.9751, 0.2515, 0.8069], ["Al", 0.1688, 0.1675, 0.9452], ["O", 0.5438, 0.1439, 0.7392], ["O", 0.8754, 0.9791, 0.7961], ["Al", 0.5217, 0.8324, 0.668]]}, "structure_after_r2scan": {"lattice_angstrom": [[9.567, 5.524, 0.0], [-9.567, 5.524, 0.0], [0.0, 0.0, 45.989]], "sites_fractional": [["Ga", 0.0054, 0.5028, 0.6093], ["Ga", 0.1696, 0.8307, 0.6082], ["Ga", 0.0059, 0.9998, 0.6127], ["Ga", 0.17, 0.3377, 0.61], ["Ga", 0.3375, 0.6684, 0.6124], ["Ga", 0.3367, 0.1667, 0.6073], ["Ga", 0.5006, 0.4961, 0.6097], ["Ga", 0.6658, 0.829, 0.6073], ["Ga", 0.5061, 0.9984, 0.6093], ["Ga", 0.6703, 0.3252, 0.6105], ["Ga", 0.8317, 0.6685, 0.6102], ["Ga", 0.8404, 0.1642, 0.6121], ["N", 0.1719, 0.6671, 0.5955], ["N", 0.3374, 0.9989, 0.5958], ["N", 0.1683, 0.1686, 0.5967], ["N", 0.3361, 0.5021, 0.5962], ["N", 0.499, 0.8305, 0.595], ["N", 0.5059, 0.3313, 0.5957], ["N", 0.6662, 0.6617, 0.5946], ["N", 0.8388, 0.9975, 0.5971], ["N", 0.6744, 0.164, 0.5958], ["N", 0.8342, 0.4999, 0.5981], ["N", 0.0022, 0.8326, 0.5965], ["N", 0.0017, 0.3333, 0.5962], ["Ga", 0.1682, 0.6667, 0.5535], ["Ga", 0.3344, 0.9996, 0.5533], ["Ga", 0.1659, 0.167, 0.5539], ["Ga", 0.3338, 0.5011, 0.5539], ["Ga", 0.4988, 0.8323, 0.5533], ["Ga", 0.5015, 0.3339, 0.5534], ["Ga", 0.6664, 0.6657, 0.553], ["Ga", 0.8347, 0.0005, 0.5543], ["Ga", 0.6681, 0.1664, 0.5538], ["Ga", 0.8332, 0.5001, 0.5544], ["Ga", 0.9998, 0.8336, 0.5539], ["Ga", 0.9998, 0.3328, 0.5539], ["N", 0.0, 0.5, 0.5397], ["N", 0.1667, 0.8333, 0.5397], ["N", 0.0, 0.0, 0.5397], ["N", 0.1667, 0.3333, 0.5397], ["N", 0.3333, 0.6667, 0.5397], ["N", 0.3333, 0.1667, 0.5397], ["N", 0.5, 0.5, 0.5397], ["N", 0.6667, 0.8333, 0.5397], ["N", 0.5, 0.0, 0.5397], ["N", 0.6667, 0.3333, 0.5397], ["N", 0.8333, 0.6667, 0.5397], ["N", 0.8333, 0.1667, 0.5397], ["Ga", 0.0, 0.5, 0.4971], ["Ga", 0.1667, 0.8333, 0.4971], ["Ga", 0.0, 0.0, 0.4971], ["Ga", 0.1667, 0.3333, 0.4971], ["Ga", 0.3333, 0.6667, 0.4971], ["Ga", 0.3333, 0.1667, 0.4971], ["Ga", 0.5, 0.5, 0.4971], ["Ga", 0.6667, 0.8333, 0.4971], ["Ga", 0.5, 0.0, 0.4971], ["Ga", 0.6667, 0.3333, 0.4971], ["Ga", 0.8333, 0.6667, 0.4971], ["Ga", 0.8333, 0.1667, 0.4971], ["N", 0.1667, 0.6667, 0.4832], ["N", 0.3333, 1.0, 0.4832], ["N", 0.1667, 0.1667, 0.4832], ["N", 0.3333, 0.5, 0.4832], ["N", 0.5, 0.8333, 0.4832], ["N", 0.5, 0.3333, 0.4832], ["N", 0.6667, 0.6667, 0.4832], ["N", 0.8333, 1.0, 0.4832], ["N", 0.6667, 0.1667, 0.4832], ["N", 0.8333, 0.5, 0.4832], ["N", 0.0, 0.8333, 0.4832], ["N", 1.0, 0.3333, 0.4832], ["Ga", 0.1667, 0.6667, 0.4407], ["Ga", 0.3333, 1.0, 0.4407], ["Ga", 0.1667, 0.1667, 0.4407], ["Ga", 0.3333, 0.5, 0.4407], ["Ga", 0.5, 0.8333, 0.4407], ["Ga", 0.5, 0.3333, 0.4407], ["Ga", 0.6667, 0.6667, 0.4407], ["Ga", 0.8333, 1.0, 0.4407], ["Ga", 0.6667, 0.1667, 0.4407], ["Ga", 0.8333, 0.5, 0.4407], ["Ga", 0.0, 0.8333, 0.4407], ["Ga", 1.0, 0.3333, 0.4407], ["N", 0.0, 0.5, 0.4268], ["N", 0.1667, 0.8333, 0.4268], ["N", 0.0, 0.0, 0.4268], ["N", 0.1667, 0.3333, 0.4268], ["N", 0.3333, 0.6667, 0.4268], ["N", 0.3333, 0.1667, 0.4268], ["N", 0.5, 0.5, 0.4268], ["N", 0.6667, 0.8333, 0.4268], ["N", 0.5, 0.0, 0.4268], ["N", 0.6667, 0.3333, 0.4268], ["N", 0.8333, 0.6667, 0.4268], ["N", 0.8333, 0.1667, 0.4268], ["Ga", 0.0, 0.5, 0.3842], ["Ga", 0.1667, 0.8333, 0.3842], ["Ga", 0.0, 0.0, 0.3842], ["Ga", 0.1667, 0.3333, 0.3842], ["Ga", 0.3333, 0.6667, 0.3842], ["Ga", 0.3333, 0.1667, 0.3842], ["Ga", 0.5, 0.5, 0.3842], ["Ga", 0.6667, 0.8333, 0.3842], ["Ga", 0.5, 0.0, 0.3842], ["Ga", 0.6667, 0.3333, 0.3842], ["Ga", 0.8333, 0.6667, 0.3842], ["Ga", 0.8333, 0.1667, 0.3842], ["N", 0.1667, 0.6667, 0.3703], ["N", 0.3333, 1.0, 0.3703], ["N", 0.1667, 0.1667, 0.3703], ["N", 0.3333, 0.5, 0.3703], ["N", 0.5, 0.8333, 0.3703], ["N", 0.5, 0.3333, 0.3703], ["N", 0.6667, 0.6667, 0.3703], ["N", 0.8333, 1.0, 0.3703], ["N", 0.6667, 0.1667, 0.3703], ["N", 0.8333, 0.5, 0.3703], ["N", 0.0, 0.8333, 0.3703], ["N", 1.0, 0.3333, 0.3703], ["H", 0.3333, 1.0, 0.3481], ["H", 0.1667, 0.1667, 0.3481], ["H", 0.3333, 0.5, 0.3481], ["H", 0.5, 0.8333, 0.3481], ["H", 0.6667, 0.6667, 0.3481], ["H", 0.6667, 0.1667, 0.3481], ["H", 0.8333, 0.5, 0.3481], ["H", 0.0, 0.8333, 0.3481], ["H", 1.0, 0.3333, 0.3481], ["Ga", 0.9946, 0.5002, 0.0017], ["Ga", 0.1639, 0.8349, 0.9998], ["Ga", 0.999, 0.0001, 0.0018], ["Ga", 0.1676, 0.3362, 0.9989], ["Ga", 0.3276, 0.6651, 0.0], ["Ga", 0.3318, 0.1698, 0.0005], ["Ga", 0.4995, 0.5069, 0.9973], ["Ga", 0.6633, 0.8348, 0.0003], ["Ga", 0.4979, 0.0027, 0.0014], ["Ga", 0.6623, 0.3363, 0.0016], ["Ga", 0.8308, 0.6667, 0.9989], ["Ga", 0.8293, 0.1667, 0.9991], ["N", 0.1641, 0.6679, 0.0142], ["N", 0.3305, 0.0012, 0.0145], ["N", 0.1644, 0.1701, 0.0143], ["N", 0.3316, 0.5018, 0.0136], ["N", 0.4951, 0.8327, 0.0135], ["N", 0.4966, 0.3386, 0.0143], ["N", 0.6655, 0.6693, 0.0134], ["N", 0.8313, 0.0006, 0.0138], ["N", 0.6644, 0.1696, 0.0143], ["N", 0.8297, 0.5014, 0.015], ["N", 0.9973, 0.8323, 0.0145], ["N", 0.999, 0.3333, 0.0126], ["Ga", 0.1669, 0.6674, 0.0565], ["Ga", 0.3327, 0.0002, 0.0566], ["Ga", 0.1668, 0.1677, 0.0565], ["Ga", 0.3336, 0.4999, 0.056], ["Ga", 0.4992, 0.8329, 0.0563], ["Ga", 0.4994, 0.3346, 0.0563], ["Ga", 0.6665, 0.6664, 0.0558], ["Ga", 0.833, 0.0, 0.0563], ["Ga", 0.6667, 0.1674, 0.0565], ["Ga", 0.8327, 0.5007, 0.0568], ["Ga", 0.9995, 0.8325, 0.0565], ["Ga", 0.0003, 0.333, 0.0558], ["N", 0.0, 0.5, 0.0704], ["N", 0.1667, 0.8333, 0.0704], ["N", 0.0, 0.0, 0.0704], ["N", 0.1667, 0.3333, 0.0704], ["N", 0.3333, 0.6667, 0.0704], ["N", 0.3333, 0.1667, 0.0704], ["N", 0.5, 0.5, 0.0704], ["N", 0.6667, 0.8333, 0.0704], ["N", 0.5, 0.0, 0.0704], ["N", 0.6667, 0.3333, 0.0704], ["N", 0.8333, 0.6667, 0.0704], ["N", 0.8333, 0.1667, 0.0704], ["Ga", 0.0, 0.5, 0.1129], ["Ga", 0.1667, 0.8333, 0.1129], ["Ga", 0.0, 0.0, 0.1129], ["Ga", 0.1667, 0.3333, 0.1129], ["Ga", 0.3333, 0.6667, 0.1129], ["Ga", 0.3333, 0.1667, 0.1129], ["Ga", 0.5, 0.5, 0.1129], ["Ga", 0.6667, 0.8333, 0.1129], ["Ga", 0.5, 0.0, 0.1129], ["Ga", 0.6667, 0.3333, 0.1129], ["Ga", 0.8333, 0.6667, 0.1129], ["Ga", 0.8333, 0.1667, 0.1129], ["N", 0.1667, 0.6667, 0.1269], ["N", 0.3333, 1.0, 0.1269], ["N", 0.1667, 0.1667, 0.1269], ["N", 0.3333, 0.5, 0.1269], ["N", 0.5, 0.8333, 0.1269], ["N", 0.5, 0.3333, 0.1269], ["N", 0.6667, 0.6667, 0.1269], ["N", 0.8333, 1.0, 0.1269], ["N", 0.6667, 0.1667, 0.1269], ["N", 0.8333, 0.5, 0.1269], ["N", 0.0, 0.8333, 0.1269], ["N", 1.0, 0.3333, 0.1269], ["Ga", 0.1667, 0.6667, 0.1694], ["Ga", 0.3333, 1.0, 0.1694], ["Ga", 0.1667, 0.1667, 0.1694], ["Ga", 0.3333, 0.5, 0.1694], ["Ga", 0.5, 0.8333, 0.1694], ["Ga", 0.5, 0.3333, 0.1694], ["Ga", 0.6667, 0.6667, 0.1694], ["Ga", 0.8333, 1.0, 0.1694], ["Ga", 0.6667, 0.1667, 0.1694], ["Ga", 0.8333, 0.5, 0.1694], ["Ga", 0.0, 0.8333, 0.1694], ["Ga", 1.0, 0.3333, 0.1694], ["N", 0.0, 0.5, 0.1833], ["N", 0.1667, 0.8333, 0.1833], ["N", 0.0, 0.0, 0.1833], ["N", 0.1667, 0.3333, 0.1833], ["N", 0.3333, 0.6667, 0.1833], ["N", 0.3333, 0.1667, 0.1833], ["N", 0.5, 0.5, 0.1833], ["N", 0.6667, 0.8333, 0.1833], ["N", 0.5, 0.0, 0.1833], ["N", 0.6667, 0.3333, 0.1833], ["N", 0.8333, 0.6667, 0.1833], ["N", 0.8333, 0.1667, 0.1833], ["Ga", 0.0, 0.5, 0.2259], ["Ga", 0.1667, 0.8333, 0.2259], ["Ga", 0.0, 0.0, 0.2259], ["Ga", 0.1667, 0.3333, 0.2259], ["Ga", 0.3333, 0.6667, 0.2259], ["Ga", 0.3333, 0.1667, 0.2259], ["Ga", 0.5, 0.5, 0.2259], ["Ga", 0.6667, 0.8333, 0.2259], ["Ga", 0.5, 0.0, 0.2259], ["Ga", 0.6667, 0.3333, 0.2259], ["Ga", 0.8333, 0.6667, 0.2259], ["Ga", 0.8333, 0.1667, 0.2259], ["N", 0.1667, 0.6667, 0.2398], ["N", 0.3333, 1.0, 0.2398], ["N", 0.1667, 0.1667, 0.2398], ["N", 0.3333, 0.5, 0.2398], ["N", 0.5, 0.8333, 0.2398], ["N", 0.5, 0.3333, 0.2398], ["N", 0.6667, 0.6667, 0.2398], ["N", 0.8333, 1.0, 0.2398], ["N", 0.6667, 0.1667, 0.2398], ["N", 0.8333, 0.5, 0.2398], ["N", 0.0, 0.8333, 0.2398], ["N", 1.0, 0.3333, 0.2398], ["H", 0.3333, 1.0, 0.262], ["H", 0.1667, 0.1667, 0.262], ["H", 0.3333, 0.5, 0.262], ["H", 0.5, 0.8333, 0.262], ["H", 0.6667, 0.6667, 0.262], ["H", 0.6667, 0.1667, 0.262], ["H", 0.8333, 0.5, 0.262], ["H", 0.0, 0.8333, 0.262], ["H", 1.0, 0.3333, 0.262], ["Hf", 0.7899, 0.4936, 0.8346], ["O", 0.9841, 0.5217, 0.962], ["O", 0.6426, 0.021, 0.7977], ["Al", 0.315, 0.1641, 0.8937], ["O", 0.1516, 0.6921, 0.7046], ["N", 0.0313, 0.2141, 0.7043], ["O", 0.3369, 0.5508, 0.9029], ["Al", 0.9118, 0.8358, 0.6731], ["O", 0.8424, 0.8403, 0.8508], ["Al", 0.5007, 0.4494, 0.7144], ["O", 0.7537, 0.9315, 0.9075], ["Al", 0.497, 0.3451, 0.9465], ["Al", 0.8264, 0.4966, 0.944], ["O", 0.4003, 0.3795, 0.8057], ["O", 0.2074, 0.3712, 0.7584], ["N", 0.8615, 0.1767, 0.654], ["Al", 0.4892, 0.5498, 0.8232], ["O", 0.7963, 0.1421, 0.9606], ["O", 0.1827, 0.1159, 0.7933], ["Al", 0.4927, 0.0033, 0.8171], ["N", 0.5, 0.2884, 0.7022], ["Al", 0.1957, 0.2967, 0.7241], ["Al", 0.3382, 0.4989, 0.6667], ["O", 0.743, 0.7352, 0.741], ["O", 0.6322, 0.7919, 0.6459], ["O", 0.0069, 0.6854, 0.7475], ["Al", 0.635, 0.0484, 0.7313], ["N", 0.4883, 0.4748, 0.651], ["Al", 0.3673, 0.1166, 0.726], ["Al", 0.0331, 0.1112, 0.8093], ["O", 0.9897, 0.4112, 0.7515], ["O", 0.9156, 0.4902, 0.7998], ["Hf", 0.3054, 0.1894, 0.8327], ["N", 0.3372, 0.1708, 0.9591], ["O", 0.9889, 0.4226, 0.6991], ["O", 0.5853, 0.7995, 0.8646], ["Al", 0.9738, 0.6675, 0.7869], ["Al", 0.7918, 0.7964, 0.8129], ["Al", 0.2633, 0.4355, 0.8706], ["Al", 0.9404, 0.082, 0.6771], ["Al", 0.3357, 0.0038, 0.947], ["O", 0.6292, 0.6101, 0.8994], ["O", 0.2512, 0.9571, 0.7492], ["N", 0.6285, 0.5578, 0.8454], ["Hf", 0.9592, 0.0055, 0.8828], ["Al", 0.0321, 0.4222, 0.7892], ["O", 0.3179, 0.0636, 0.8614], ["Al", 0.6836, 0.7131, 0.8668], ["Al", 0.205, 0.0026, 0.6632], ["O", 0.6123, 0.9668, 0.6959], ["Al", 0.6323, 0.6467, 0.6661], ["N", 0.2746, 0.7467, 0.8623], ["N", 0.1382, 0.1254, 0.9066], ["O", 0.3915, 0.0773, 0.8055], ["N", 0.3371, 0.672, 0.6555], ["Hf", 0.7155, 0.733, 0.9329], ["Al", 0.3317, 0.5064, 0.9417], ["Al", 0.6562, 0.304, 0.7192], ["Al", 0.3424, 0.346, 0.7696], ["O", 0.1028, 0.6325, 0.9108], ["O", 0.1824, 0.5611, 0.8015], ["O", 0.2993, 0.2222, 0.7398], ["O", 0.2471, 0.9921, 0.6987], ["Al", 0.725, 0.2975, 0.8848], ["N", 0.843, 0.6756, 0.957], ["Al", 0.8198, 0.6454, 0.7221], ["N", 0.4963, 0.5137, 0.9554], ["Al", 0.5499, 0.8361, 0.7847], ["O", 0.618, 0.3364, 0.862], ["O", 0.8066, 0.6956, 0.6498], ["O", 0.9182, 0.8373, 0.912], ["Al", 0.1741, 0.6783, 0.6666], ["O", 0.1728, 0.3704, 0.6506], ["Al", 0.4125, 0.7193, 0.8816], ["O", 0.7954, 0.4305, 0.9099], ["O", 0.6497, 0.8365, 0.9597], ["Al", 0.4985, 0.3069, 0.6632], ["Al", 0.0923, 0.6094, 0.8743], ["Al", 0.2898, 0.6793, 0.8259], ["O", 0.1935, 0.3326, 0.9572], ["O", 0.6384, 0.2777, 0.6505], ["O", 0.4861, 0.0003, 0.9607], ["O", 0.3432, 0.1584, 0.648], ["O", 0.5411, 0.7051, 0.6935], ["O", 0.8522, 0.0986, 0.8637], ["Al", 0.1363, 0.832, 0.7223], ["Al", 0.6622, 0.9877, 0.8755], ["O", 0.4757, 0.3126, 0.9095], ["Al", 0.6581, 0.6254, 0.7718], ["O", 0.5178, 0.4757, 0.7531], ["O", 0.1766, 0.8328, 0.6494], ["O", 0.1088, 0.8208, 0.8007], ["O", 0.2826, 0.6244, 0.9594], ["Al", 0.8175, 0.102, 0.7871], ["O", 0.0915, 0.1068, 0.8447], ["N", 0.3461, 0.3292, 0.8658], ["O", 0.5318, 0.0115, 0.8541], ["O", 0.7414, 0.2173, 0.7047], ["O", 0.821, 0.9089, 0.6925], ["O", 0.823, 0.3263, 0.8516], ["O", 0.6689, 0.5735, 0.6977], ["O", 0.9678, 0.778, 0.7023], ["O", 0.4781, 0.8757, 0.9034], ["O", 0.4064, 0.825, 0.8042], ["Al", 0.1458, 0.6575, 0.9459], ["O", 0.5388, 0.988, 0.6484], ["O", 0.6611, 0.3715, 0.9619], ["O", 0.3425, 0.0202, 0.9098], ["N", 0.0347, 0.0007, 0.6547], ["O", 0.8054, 0.1322, 0.7495], ["O", 0.0303, 0.0012, 0.9618], ["O", 0.0941, 0.4146, 0.8653], ["O", 0.3361, 0.4303, 0.702], ["Al", 0.671, 0.8219, 0.7183], ["Al", 0.9432, 0.2715, 0.8474], ["Al", 0.9236, 0.2723, 0.7248], ["Al", 0.001, 0.5402, 0.7265], ["Al", 0.6812, 0.1314, 0.6689], ["Al", 0.0093, 0.8409, 0.9442], ["O", 0.799, 0.4745, 0.7269], ["N", 0.5929, 0.7074, 0.798], ["Al", 0.0144, 0.3552, 0.6673], ["Al", 0.3734, 0.9416, 0.8781], ["O", 0.6844, 0.1341, 0.9007], ["N", 0.1697, 0.8352, 0.9575], ["Hf", 0.6506, 0.0076, 0.9357], ["Al", 0.2278, 0.977, 0.7862], ["O", 0.5902, 0.8753, 0.7469], ["O", 0.038, 0.5198, 0.649], ["O", 0.3654, 0.5767, 0.8441], ["O", 0.9518, 0.611, 0.8569], ["N", 0.8039, 0.6495, 0.7959], ["Al", 0.5396, 0.4289, 0.8773], ["N", 0.9691, 0.2432, 0.8071], ["Al", 0.167, 0.1624, 0.9449], ["O", 0.5378, 0.1353, 0.7391], ["O", 0.8699, 0.9713, 0.7964], ["Al", 0.5181, 0.8266, 0.6683]]}, "definitions": "The barrier for holes is the channel's valence edge less the insulator's, and that for electrons is the insulator's conduction edge less the channel's. By our own rule, the glass's valence edge passes over one filled level for every 20 anions, which in oxides usually puts it 0.2 to 0.7 eV under the highest, and with nitrogen can put it further. Its conduction edge passes over up to as many empty levels that are spread over fewer than ten atoms.", "run_times": ["r²SCAN and HSE06 on the channel's crystal (4 atoms): 11 s on 16 vCPUs (Intel Xeon).", "melt, quench and vibrations of the glass with PET-MAD, 6 runs (123 atoms): 1,410 to 1,506 s each on 4 vCPUs (Intel Xeon).", "r²SCAN relaxation of the glass in the DFT code, 6 runs (123 atoms): 145 to 904 s each on 16 vCPUs (AMD EPYC, Intel Xeon).", "levels of the glass in the DFT code, once with HSE06 and twice with dielectric-dependent PBE0, 6 runs (123 atoms): 229 to 490 s each on 16 vCPUs (AMD EPYC, Intel Xeon).", "melt and quench of the insulator on the channel with PET-MAD, 10 runs (306 atoms): 625 to 2,075 s each on 16 vCPUs (AMD EPYC, Intel Xeon).", "r²SCAN relaxation of the stack in the DFT code, 10 runs (396 atoms): 451 to 1,004 s each on 16 vCPUs (Intel Xeon)."]}